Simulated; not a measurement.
{"material": "amorphous SiO₂/largely crystalline HfO₂ with an oxide layer of 50% Lu and 50% V", "family": "dipole layers between amorphous silica and largely crystalline hafnia", "design": {"dopant": "V", "codopant": "Lu", "share": 50}, "added_cations_1e14_per_cm2": {"Lu": 3.63, "V": 3.63}, "method": "Learned potentials made this structure. NEP89 quenched the two films, and PET-MAD relaxed them, and then, with every mass set to 25 u, melted the middle of the stack at 5000 K, held it at 3200 K for 4.5 ps, cooled it to 1400 K in 9 ps and then to 100 K, and relaxed it. r²SCAN at 500 eV (PAW, Γ point, dipole correction) then relaxed it for up to 12 steps, towards 0.12 eV/Å. Atoms tagged 0 stayed where the potentials put them, and those tagged 2 moved as one body. The undoped stacks' and crystalline oxides' values were calculated beforehand in the DFT code, with the same PAW files. A threshold shift is the vacuum step of a blank, which is the same stack with a layer of HfO₂, less this stack's.", "check_against_measurements": "This method missed its check: for six elements, differences between mean shifts were 0.32 V off, where 0.25 was allowed and predicting no change gives 0.44. That supports a large change's direction, and not its size. The other quantities are unchecked. No measured shift was compared for Lu. No measured shift was compared for V.", "limits": "There is no silicon channel, gate metal or fixed charge, and the layer was put at the interface by hand. The potentials have no explicit long-range electrostatics. PET-MAD's energies favour large dipoles more than r²SCAN's do, so it probably exaggerates differences between layers. The slab's free faces can set its gap. The melt's height is fixed by an assumed volume for each oxide, which the added thickness mostly repeats.", "note": "This is one small glass. Its step scatters from glass to glass by 0.6 to 1.2 V, depending on the layer, so only the mean of many is a prediction. A state's shares are as the DFT code divides it among the atoms, and another division would give other shares.", "zero_of_the_shifts": "The blank only adds HfO₂ to HfO₂, which should shift nothing, yet its vacuum step lies 0.26 ± 0.05 V from that of the stack with no layer, for an unknown cause. So the zero of these shifts is unsure by about that much, and those from the blank were mostly more negative than the measured ones. This layer's mean shift is negative from the blank and positive from the stack with no layer, so the calculation doesn't show which way it moves a threshold.", "threshold_shift_of_all_cells_V": {"mean": -0.132, "standard_error": 0.076, "cells": 128, "mean_from_the_stack_with_no_layer": 0.132}, "r2SCAN": {"vacuum_step_hafnia_less_silica_eV": -1.504, "slab_gap_eV": 2.126, "highest_filled_state_shares": {"Si": 0.03, "O": 0.92, "Hf": 0.01, "Lu": 0.04, "V": 0.01}, "lowest_empty_state_shares": {"Si": 0.0, "O": 0.24, "Hf": 0.02, "Lu": 0.0, "V": 0.73}, "threshold_shift_V": -0.004, "largest_force_left_eV_per_angstrom": 0.101, "dopants": {"Lu": {"effective_coordination_number": 5.65, "oxygen_bond_angstrom": 2.211, "share_of_its_oxygens_on_Si": 0.27, "share_of_its_oxygens_on_Hf": 0.64}, "V": {"effective_coordination_number": 3.71, "oxygen_bond_angstrom": 1.723, "share_of_its_oxygens_on_Si": 0.07, "share_of_its_oxygens_on_Hf": 0.67}}, "Si_O_Si_bridges": 45, "oxygens_on_one_Si": 6, "O_O_bonds": 0}, "structure_from_the_learned_potentials": {"cell_angstrom": [10.5, 10.5, 30.0], "elements": "Si O O O O O O Si O Si O O Si O Si Si O O O O O O O Si O Si Si Si O Si O O Si O Si O O O Si Si O O O O O O Si Si O O O O O O Si Si O O O O O Si Si O O O O Si O Si O Si O Hf Hf O Hf Hf Hf O O Hf Hf O O Hf Hf O Hf O O O O O O O Hf O Hf Hf O O O Hf O O O O O O Hf O O Hf O O O Hf O O O Hf O O O Hf O Hf O O O O O O O Hf Hf O Hf Hf O O O O O Lu V O Lu O O Lu O O V V Lu O O V O O O O O O O O", "tags": "000101010101000101100110101010011100000101101001111000110010110010111110122221212221221211212122211112212211221111111222222112211121212112212111111111111111111111111111", "positions_angstrom": [[4.192, 7.309, 6.608], [10.113, 2.678, 7.284], [5.676, 0.878, 5.486], [4.145, 4.726, 12.564], [7.445, 2.252, 6.991], [4.047, 10.013, 12.569], [2.158, 2.069, 6.762], [4.961, 8.766, 12.073], [2.629, 6.923, 6.38], [0.655, 2.007, 12.389], [1.363, 6.406, 8.708], [2.39, 6.146, 11.159], [7.486, 5.762, 8.942], [6.693, 7.176, 8.829], [5.198, 10.013, 6.305], [8.478, 0.305, 10.199], [8.448, 8.192, 6.741], [7.585, 5.274, 10.483], [8.523, 7.446, 11.638], [10.499, 6.681, 6.34], [5.989, 3.708, 5.618], [3.582, 3.076, 10.655], [0.441, 7.783, 10.949], [3.377, 1.341, 7.558], [9.312, 0.329, 19.219], [1.363, 6.176, 7.08], [4.318, 0.676, 13.708], [5.959, 2.256, 6.368], [5.953, 0.928, 13.636], [1.162, 3.162, 7.444], [6.44, 9.789, 7.326], [9.194, 4.92, 12.542], [1.075, 6.426, 10.295], [9.61, 10.042, 11.117], [8.837, 1.728, 7.588], [5.156, 6.067, 6.248], [8.263, 9.516, 9.144], [6.666, 4.734, 7.988], [5.213, 7.354, 9.446], [10.357, 4.111, 11.737], [4.788, 8.552, 5.701], [5.879, 2.891, 11.877], [4.831, 6.04, 10.321], [4.737, 2.256, 7.468], [7.438, 0.842, 11.354], [1.644, 3.34, 8.999], [6.424, 5.077, 6.394], [6.826, 1.76, 12.554], [6.908, 4.499, 15.575], [1.126, 3.619, 12.636], [9.824, 2.587, 11.51], [8.926, 6.031, 8.258], [8.643, 1.626, 9.196], [3.774, 10.405, 6.974], [4.296, 3.182, 12.098], [8.072, 5.919, 11.874], [4.245, 7.67, 8.205], [7.83, 5.786, 5.893], [5.05, 8.633, 10.44], [1.404, 4.589, 6.757], [8.83, 4.966, 17.941], [9.769, 8.562, 11.783], [8.938, 6.659, 6.748], [8.978, 0.225, 6.976], [0.397, 1.09, 13.638], [2.813, 1.052, 9.055], [0.099, 5.144, 10.537], [2.362, 2.251, 10.018], [1.584, 1.454, 11.185], [3.902, 6.048, 11.678], [7.205, 5.858, 13.264], [8.029, 9.513, 7.534], [7.744, 9.605, 20.913], [9.597, 1.559, 24.088], [4.349, 9.392, 22.987], [0.85, 7.953, 24.511], [6.098, 1.557, 24.088], [10.005, 1.396, 20.697], [9.597, 6.808, 24.087], [8.109, 6.769, 16.298], [2.599, 8.276, 22.694], [7.846, 9.395, 22.99], [2.598, 6.805, 24.084], [4.551, 4.063, 20.868], [0.844, 5.513, 24.453], [0.848, 4.142, 22.985], [2.28, 4.984, 17.051], [7.843, 5.515, 24.46], [2.535, 0.269, 20.323], [10.375, 7.17, 19.038], [7.849, 2.707, 24.514], [0.636, 9.667, 20.842], [6.098, 3.028, 22.699], [5.818, 8.752, 18.979], [7.849, 7.957, 24.514], [4.347, 7.954, 24.513], [7.846, 4.145, 22.988], [4.224, 9.479, 20.863], [3.892, 8.056, 19.184], [6.038, 10.446, 20.202], [7.613, 4.539, 20.833], [2.598, 3.025, 22.693], [4.346, 2.704, 24.512], [10.0, 7.406, 17.076], [7.843, 0.266, 24.463], [9.586, 0.306, 22.503], [3.529, 3.999, 18.555], [2.513, 9.488, 18.799], [0.85, 2.704, 24.512], [2.593, 0.301, 22.502], [2.879, 5.141, 20.24], [4.435, 6.639, 20.527], [1.65, 1.183, 17.361], [8.12, 1.905, 18.248], [0.855, 6.167, 16.465], [0.401, 9.077, 16.317], [6.788, 0.386, 17.78], [0.848, 9.392, 22.986], [9.596, 8.28, 22.699], [6.093, 0.305, 22.502], [0.844, 0.263, 24.455], [4.348, 4.143, 22.985], [2.594, 5.551, 22.501], [7.875, 2.615, 13.517], [6.775, 1.781, 19.975], [6.098, 6.805, 24.087], [6.092, 5.554, 22.501], [6.51, 6.147, 20.531], [1.018, 4.599, 20.839], [7.987, 9.551, 15.488], [4.348, 0.262, 24.458], [1.698, 3.387, 15.834], [6.099, 8.278, 22.699], [4.261, 1.235, 19.629], [9.585, 5.555, 22.502], [5.175, 2.985, 19.281], [9.362, 8.751, 19.918], [9.597, 3.03, 22.699], [2.598, 1.556, 24.085], [6.864, 9.05, 17.084], [4.347, 5.512, 24.457], [8.514, 8.637, 18.08], [8.207, 7.091, 20.478], [2.618, 6.427, 18.716], [3.741, 0.327, 15.148], [9.852, 10.396, 15.007], [8.004, 4.251, 14.239], [0.844, 3.766, 18.136], [9.604, 5.158, 20.06], [1.349, 1.812, 20.425], [9.558, 1.862, 16.673], [2.488, 9.841, 16.531], [4.05, 8.329, 17.146], [9.251, 2.886, 19.661], [0.747, 2.543, 16.964], [7.404, 5.292, 17.192], [7.577, 7.987, 14.045], [4.278, 7.34, 12.57], [6.676, 3.37, 17.916], [4.173, 7.433, 15.644], [5.857, 7.942, 15.417], [2.948, 8.184, 14.882], [3.831, 5.785, 15.975], [6.421, 8.858, 12.673], [9.377, 4.333, 14.996], [6.357, 5.95, 18.394], [9.694, 8.776, 13.402], [3.698, 2.103, 13.145]]}, "structure_after_r2SCAN": {"cell_angstrom": [10.5, 10.5, 30.0], "elements": "Si O O O O O O Si O Si O O Si O Si Si O O O O O O O Si O Si Si Si O Si O O Si O Si O O O Si Si O O O O O O Si Si O O O O O O Si Si O O O O O Si Si O O O O Si O Si O Si O Hf Hf O Hf Hf Hf O O Hf Hf O O Hf Hf O Hf O O O O O O O Hf O Hf Hf O O O Hf O O O O O O Hf O O Hf O O O Hf O O O Hf O O O Hf O Hf O O O O O O O Hf Hf O Hf Hf O O O O O Lu V O Lu O O Lu O O V V Lu O O V O O O O O O O O", "tags": "000101010101000101100110101010011100000101101001111000110010110010111110122221212221221211212122211112212211221111111222222112211121212112212111111111111111111111111111", "positions_angstrom": [[4.192, 7.309, 6.608], [10.113, 2.678, 7.284], [5.676, 0.878, 5.486], [4.194, 4.718, 12.555], [7.445, 2.252, 6.991], [4.111, 10.021, 12.54], [2.158, 2.069, 6.762], [5.022, 8.783, 12.035], [2.629, 6.923, 6.38], [0.697, 2.053, 12.377], [1.363, 6.406, 8.708], [2.466, 6.188, 11.165], [7.486, 5.762, 8.942], [6.693, 7.176, 8.829], [5.198, 10.013, 6.305], [8.504, 0.303, 10.177], [8.448, 8.192, 6.741], [7.642, 5.256, 10.465], [8.636, 7.469, 11.553], [10.499, 6.681, 6.34], [5.989, 3.708, 5.618], [3.592, 3.096, 10.634], [0.56, 7.851, 10.91], [3.377, 1.341, 7.558], [9.511, 0.349, 18.934], [1.363, 6.176, 7.08], [4.396, 0.685, 13.671], [5.959, 2.256, 6.368], [6.019, 0.957, 13.601], [1.162, 3.162, 7.444], [6.44, 9.789, 7.326], [9.256, 4.976, 12.539], [1.154, 6.465, 10.296], [9.692, 10.08, 11.044], [8.837, 1.728, 7.588], [5.156, 6.067, 6.248], [8.263, 9.516, 9.144], [6.666, 4.734, 7.988], [5.213, 7.354, 9.446], [10.418, 4.158, 11.736], [4.788, 8.552, 5.701], [5.902, 2.875, 11.795], [4.885, 6.033, 10.326], [4.737, 2.256, 7.468], [7.491, 0.834, 11.343], [1.644, 3.34, 8.999], [6.424, 5.077, 6.394], [6.864, 1.778, 12.499], [6.854, 4.585, 15.36], [1.18, 3.659, 12.629], [9.874, 2.644, 11.493], [8.926, 6.031, 8.258], [8.643, 1.626, 9.196], [3.774, 10.405, 6.974], [4.332, 3.18, 12.064], [8.146, 5.96, 11.811], [4.245, 7.67, 8.205], [7.83, 5.786, 5.893], [5.006, 8.637, 10.411], [1.404, 4.589, 6.757], [9.019, 5.183, 17.678], [9.867, 8.608, 11.716], [8.938, 6.659, 6.748], [8.978, 0.225, 6.976], [0.451, 1.151, 13.636], [2.813, 1.052, 9.055], [0.155, 5.209, 10.56], [2.375, 2.26, 10.01], [1.614, 1.468, 11.188], [3.975, 6.049, 11.687], [7.23, 5.912, 13.152], [8.029, 9.513, 7.534], [7.897, 9.635, 20.573], [9.767, 1.604, 23.751], [4.519, 9.437, 22.65], [1.02, 7.998, 24.175], [6.268, 1.602, 23.752], [10.237, 1.452, 20.37], [9.767, 6.853, 23.75], [8.143, 6.826, 16.016], [2.769, 8.321, 22.358], [8.017, 9.44, 22.654], [2.768, 6.85, 23.747], [4.701, 4.03, 20.542], [1.014, 5.558, 24.117], [1.018, 4.187, 22.649], [2.451, 4.905, 16.69], [8.013, 5.56, 24.124], [2.743, 0.291, 20.001], [10.571, 7.17, 18.843], [8.019, 2.752, 24.178], [0.84, 9.721, 20.534], [6.268, 3.073, 22.362], [5.939, 8.556, 18.708], [8.019, 8.002, 24.178], [4.517, 7.998, 24.176], [8.016, 4.19, 22.652], [4.401, 9.487, 20.524], [3.979, 7.992, 18.89], [6.205, 10.437, 19.799], [7.728, 4.599, 20.483], [2.768, 3.07, 22.357], [4.516, 2.749, 24.176], [10.094, 7.24, 16.88], [8.013, 0.311, 24.126], [9.756, 0.351, 22.167], [3.713, 3.977, 18.199], [2.665, 9.496, 18.498], [1.02, 2.749, 24.175], [2.763, 0.346, 22.165], [3.022, 5.083, 19.906], [4.538, 6.597, 20.233], [1.611, 1.087, 16.866], [8.275, 1.865, 18.011], [1.008, 6.104, 16.209], [0.436, 8.946, 16.145], [6.915, 0.24, 17.745], [1.018, 9.437, 22.65], [9.766, 8.325, 22.362], [6.263, 0.35, 22.166], [1.014, 0.308, 24.119], [4.518, 4.188, 22.649], [2.764, 5.596, 22.165], [7.914, 2.666, 13.423], [6.927, 1.816, 19.694], [6.268, 6.85, 23.751], [6.262, 5.599, 22.164], [6.645, 6.234, 20.228], [1.158, 4.575, 20.524], [8.002, 9.653, 15.324], [4.518, 0.307, 24.122], [1.824, 3.378, 15.442], [6.269, 8.323, 22.363], [4.441, 1.248, 19.271], [9.755, 5.6, 22.165], [5.361, 3.0, 18.968], [9.553, 8.773, 19.652], [9.767, 3.074, 22.362], [2.768, 1.601, 23.749], [6.999, 8.912, 16.886], [4.517, 5.556, 24.12], [8.681, 8.585, 17.848], [8.36, 7.133, 20.212], [2.728, 6.352, 18.414], [3.874, 0.304, 15.115], [9.913, 10.415, 14.983], [8.04, 4.292, 14.115], [1.014, 3.652, 17.762], [9.736, 5.22, 19.8], [1.57, 1.844, 20.027], [9.583, 1.84, 16.369], [2.524, 9.684, 16.294], [4.052, 8.129, 16.864], [9.411, 2.909, 19.339], [0.82, 2.523, 16.528], [7.506, 5.278, 16.942], [7.68, 8.03, 13.908], [4.408, 7.33, 12.592], [6.932, 3.4, 17.61], [4.226, 7.4, 15.278], [5.908, 7.989, 15.209], [2.944, 8.191, 14.626], [3.926, 5.738, 15.542], [6.516, 8.903, 12.525], [9.363, 4.319, 14.981], [6.441, 5.927, 18.09], [9.778, 8.819, 13.323], [3.751, 2.1, 13.116]]}, "run_times": ["melt and quench of 2 cells with the learned potential PET-MAD, 64 runs (168 atoms): 2,407 to 5,410 s each on 4 vCPUs (AMD EPYC, Intel Xeon).", "r²SCAN relaxation, 128 runs (168 atoms): 108 to 1,601 s each on 16 vCPUs (AMD EPYC, Intel Xeon).", "HSE06 single point, 4 runs (168 atoms): 664 to 1,218 s each on 16 vCPUs (AMD EPYC, Intel Xeon)."]}